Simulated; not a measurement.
{"formula": "BiTaO4", "space_group": "P-1", "property": "elastic stiffness", "method": {"name": "r²SCAN, from the stresses under strains of about 1% with the atoms relaxed, at 0 K", "program": "dft", "known_error": "In our tests of r²SCAN on semiconductors and insulators without moments, the bulk modulus was typically 6% from the measured one (167 crystals), and the shear modulus 4%, mostly too high (57)."}, "notes": ["The constants are the independent ones, in Voigt's notation, with x along a and y in the plane of a and b.", "The first three moduli are a polycrystal's, as Hill's means of Reuss's and Voigt's bounds, and they give the sound speeds and the Debye temperature. The hydrostatic bulk modulus is a single crystal's, in the limit of zero pressure. The minimum conductivity is Cahill's estimate of what vibrations alone would carry in the same solid fully disordered, at high temperature, and isn't the crystal's.", "An elastically stable crystal can still have unstable vibrations.", "The values leave out spin–orbit coupling.", "The remaining notes are on the crystal's structure and ground state.", "A real form can lie above another if it is made at high pressure or temperature. DFT can also misrank two forms, as r²SCAN puts rutile above anatase, and hcp Co above bcc.", "With spin–orbit coupling a gap in r²SCAN is usually too narrow, so it needn't be nearer the real one than the gap without."], "caution": "The crystal's structure or ground state is in some doubt; see the notes after the results.", "values": {"bulk_modulus_GPa": 102, "shear_modulus_GPa": 58.6, "young_modulus_GPa": 148, "poisson_ratio": 0.26, "elastically_stable": true, "elastic_constants_GPa": {"C11": 205, "C12": 52.7, "C13": 75.6, "C22": 176, "C23": 59.0, "C33": 171, "C44": 48.9, "C55": 77.0, "C66": 61.2, "C14": 8.4, "C15": 14.5, "C16": 21.6, "C24": -3.0, "C25": -3.8, "C26": 4.9, "C34": -12.6, "C35": 9.3, "C36": -8.4, "C45": -4.4, "C46": -4.7, "C56": -7.2}, "density_g_per_cm3": 9.23, "hydrostatic_bulk_modulus_GPa": 101, "bulk_modulus_bounds_GPa": [101, 103], "shear_modulus_bounds_GPa": [55.5, 61.7], "universal_anisotropy_index": 0.58, "bulk_over_shear_modulus": 1.74, "young_moduli_along_x_y_z_GPa": [149, 150, 124], "linear_compressibilities_along_x_y_z_per_TPa": [2.82, 3.73, 3.35], "longitudinal_sound_speed_km_per_s": 4.42, "transverse_sound_speed_km_per_s": 2.52, "mean_sound_speed_km_per_s": 2.8, "debye_temperature_K": 349, "minimum_lattice_thermal_conductivity_W_per_m_K": 0.92}, "measured": ["Measured on BiTaO4 (phase not stated): density 9.149 g/cm³ (from XRD lattice parameters)."], "structure": {"cell": {"a": 5.59, "b": 7.693, "c": 7.806, "alpha": 102.67, "beta": 90.16, "gamma": 93.49}, "sites": [["Bi", "2i", 0.2138, 0.1666, 0.384], ["Bi", "2i", 0.2675, 0.1188, 0.8786], ["Ta", "2i", 0.2584, 0.6749, 0.3097], ["Ta", "2i", 0.2753, 0.6569, 0.8084], ["O", "2i", 0.0448, 0.8478, 0.8551], ["O", "2i", 0.063, 0.8929, 0.327], ["O", "2i", 0.0576, 0.4556, 0.781], ["O", "2i", 0.2073, 0.6704, 0.5493], ["O", "2i", 0.3408, 0.6837, 0.0531], ["O", "2i", 0.4253, 0.4521, 0.2705], ["O", "2i", 0.4559, 0.1663, 0.6359], ["O", "2i", 0.4896, 0.1059, 0.1785]], "relaxed_in": "r²SCAN", "starting_structure": "a calculated one from the Materials Project"}, "ground_state": {"method": "r²SCAN", "program": "dft", "energy_above_hull_meV_per_atom": 9, "magnetic_order": "none"}, "notes_on_the_results": {"notes": ["The remaining notes are on the crystal's structure and ground state.", "The crystal lies 9 meV per atom above another structure of this formula, a measured one (COD 1532721) in space group Pnna.", "Without spin–orbit coupling, a wide gap in r²SCAN of an oxide of Bi is typically within about 10% of the measured edge of absorption."]}, "run_times": {"this_property": ["r²SCAN relaxation in a fixed cell for the elastic constants, 13 runs (24 atoms, 60 k-points): from 56 s (11 steps) to 3.6 min (12 steps) on 16 vCPUs, summing to 31 min."]}}